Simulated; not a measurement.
{"formula": "IrPdZnIn", "space_group": "F-43m", "property": "relaxed structure and formation energy", "method": {"name": "r²SCAN", "program": "our DFT code", "known_error": "On alloys and other crystals with few anions or none in our tests, it missed measured formation enthalpies by 0.05 eV per atom and volumes by 1.5% on average. Its competing phases and elements may have used any of our builds. Put on one zero, their energies agreed within 0.13 meV per atom in nine of ten, but about one magnetic run in fifty ended in another state."}, "notes": ["A learned potential took the relaxation's first steps, and DFT finished it. No distortion of lower symmetry was looked for, except any that an order of spins or orbitals brings, so the crystal may be unstable against one.", "The values with spin–orbit coupling rest on a further run, with no atom moved. All the others leave it out. In our tests on six compounds, our DFT code and VASP differed by 0.01 eV per atom on average in the coupling's effect on the formation energy.", "The hull is built from a list of measured and predicted phases of these elements, in the same method. Most of those were relaxed by a learned potential and then loosely by DFT, which in a few left the potential's cell as it was.", "In our tests the cohesive energies of 22 transition metals missed by 0.4 eV per atom on average, and a compound carries its elements' errors in proportion.", "The states at the Fermi level are averaged over about 0.1 eV.", "Our list of phases has no other structure of this formula, so none was compared."], "structure": {"cell": {"a": 6.278}, "sites": [["Ir", "4a", 0, 0, 0], ["Pd", "4b", 0.5, 0.5, 0.5], ["Zn", "4c", 0.25, 0.25, 0.25], ["In", "4d", 0.75, 0.75, 0.75]], "relaxed_in": "r²SCAN", "before_relaxation": {"source": "a calculated one from the Alexandria database", "space_group": "F-43m", "cell": {"a": 6.348}, "sites": [["Ir", "4a", 0, 0, 0], ["Pd", "4b", 0.5, 0.5, 0.5], ["Zn", "4c", 0.25, 0.25, 0.25], ["In", "4d", 0.75, 0.75, 0.75]]}}, "values": {"formation_energy_eV_per_atom": -0.357, "energy_above_hull_meV_per_atom": 63, "cohesive_energy_eV_per_atom": 4.13, "band_gap_eV": 0.0, "states_at_fermi_level_per_eV_per_atom": 0.42, "unenhanced_sommerfeld_coefficient_mJ_per_K2_per_mol_of_atoms": 0.99, "density_g_per_cm3": 12.86, "volume_Å3_per_atom": 15.46, "magnetic_order": "none", "formation_energy_with_spin_orbit_eV_per_atom": -0.343, "band_gap_with_spin_orbit_eV": 0.0, "states_at_fermi_level_with_spin_orbit_per_eV_per_atom": 0.43, "dimensions_of_bonding": 3, "is_polar": false, "nearest_neighbours_Å": {"Ir–In": 2.72, "Pd–Zn": 2.72}, "neighbours": {"Ir": "4 In at 2.72 Å, 4 Zn at 2.72 Å and 6 Pd at 3.14 Å", "Pd": "4 Zn at 2.72 Å, 4 In at 2.72 Å and 6 Ir at 3.14 Å", "Zn": "4 Pd at 2.72 Å, 4 Ir at 2.72 Å and 6 In at 3.14 Å", "In": "4 Ir at 2.72 Å, 4 Pd at 2.72 Å and 6 Zn at 3.14 Å"}, "lowest_mixture_of_other_formulas": [{"formula": "IrPd2Zn3", "space_group": "Cmmm", "share_of_atoms": 0.417, "formation_energy_eV_per_atom": -0.497, "structure_is_from": "our own calculations"}, {"formula": "Pd2In3", "space_group": "P-3m1", "share_of_atoms": 0.278, "formation_energy_eV_per_atom": -0.556, "structure_is_from": "the Materials Project"}, {"formula": "Ir2ZnIn2", "space_group": "Immm", "share_of_atoms": 0.208, "formation_energy_eV_per_atom": -0.282, "structure_is_from": "Alexandria"}, {"formula": "Ir", "share_of_atoms": 0.097}], "energy_above_that_mixture_meV_per_atom": 63}, "notes_on_the_results": {"notes": ["The formation energy is relative to fcc Ir, fcc Pd (ferromagnetic in r²SCAN, unlike the real metal; the moments lower that metal by about 10 meV per Pd atom), hcp Zn and tetragonal In.", "No lower state came from starting with parallel or opposed spins."]}, "run_times": {"relaxation_and_ground_state": ["The learned potential PET-MAD, first guess at the structure, which DFT may not use (4 atoms): 10 s on 4 vCPUs (Intel Xeon).", "Our DFT code, r²SCAN single point, 7 runs: from 4 s (4 atoms, 8×8×8 k-mesh, light settings) to 28 s (8 atoms, 256 k-points, spin-polarised, light settings) on 4 vCPUs, summing to 71 s.", "Our DFT code, r²SCAN relaxation, 2 runs (4 atoms, 4 steps): 8 s (15×15×15 k-mesh) and 9 s (9×9×9 k-mesh) on 4 vCPUs.", "Our DFT code, r²SCAN single point with band energies (4 atoms, 9×9×9 k-mesh, bands at 132 k-points): 9 s on 4 vCPUs (AMD EPYC).", "Our DFT code, r²SCAN single point with density of states (4 atoms, 13×13×13 k-mesh): 15 s on 4 vCPUs (Intel Xeon).", "Our DFT code, r²SCAN+SOC single point with density of states (4 atoms, 13×13×13 k-mesh): 12 s on 16 vCPUs (AMD EPYC).", "Together these used 11 vCPU-minutes."]}}